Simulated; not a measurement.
{"series": "WSSe (S–W–Se from the bottom) on one layer, antiparallel, on a common lattice", "what_changes": "the lower layer", "about": "These values are gathered from the members' own records, and the series may have further members that aren't given here. A pair of members is compared in the methods that have both. The methods disagree on it if two put it in opposite orders, each by more than any stated margin, and it's otherwise too close to tell if one is within that margin. Signs are counted likewise. A percentage is null where the mean size is within the margin. Agreement between methods doesn't show that they're right.", "quantities": [{"quantity": "the size of the change in the potential's step between the two hollow stackings, in mV", "methods_and_checks": ["Plane-wave PAW DFT in VASP, for free-standing layers with static nuclei, each in its method's own structure. Any values in HSE06 or the RPA are instead single points on the r²SCAN+rVV10 structures. Each layer's type of structure is assumed, and it may never have been made in that form. r²SCAN+rVV10's steps are 10% off measured ones in bilayers and 20% in thicker stacks, for BN and dichalcogenides. It puts MoS₂'s above those of WS₂, MoSe₂ and WSe₂, where the one study of all four puts it lowest. Barriers, binding energies and gaps weren't checked against measurements, and the one wall's width that was is 51% too large. "], "members": [{"member": "MoSSe (Se–Mo–S from the bottom)", "r²SCAN+rVV10": 2.3, "LDA": 5.1, "HSE06-D3(BJ)": 1.2}, {"member": "MoSSe (S–Mo–Se from the bottom)", "r²SCAN+rVV10": 15.9, "LDA": 20.5, "HSE06-D3(BJ)": 13.7}, {"member": "MoSe₂", "r²SCAN+rVV10": 13.8, "LDA": 18.1, "HSE06-D3(BJ)": 11.4}, {"member": "WSSe (S–W–Se from the bottom)", "r²SCAN+rVV10": 13.5, "LDA": 14.4, "HSE06-D3(BJ)": 11.0}, {"member": "WSe₂", "r²SCAN+rVV10": 12.0, "LDA": 14.0, "HSE06-D3(BJ)": 9.6}], "agreement": {"margin": 1.0, "all methods": {"on_each_member's_sign": {"agree": 5, "disagree": 0}, "on_each_pair's_order": {"agree": 8, "disagree": 0, "too_close_to_tell": 2}}, "LDA against r²SCAN+rVV10": {"on_each_member's_sign": {"agree": 5, "disagree": 0}, "on_each_pair's_order": {"agree": 8, "disagree": 0, "too_close_to_tell": 2}, "mean_difference": 2.92, "mean_absolute_difference_as_percent_of_the_mean_size": 25.4, "mean_absolute_difference_in_changes_between_members_as_percent_of_their_mean_size": 33.4}, "HSE06-D3(BJ) against r²SCAN+rVV10": {"on_each_member's_sign": {"agree": 5, "disagree": 0}, "on_each_pair's_order": {"agree": 9, "disagree": 0, "too_close_to_tell": 1}, "mean_difference": -2.12, "mean_absolute_difference_as_percent_of_the_mean_size": 18.4, "mean_absolute_difference_in_changes_between_members_as_percent_of_their_mean_size": 10.3}}}, {"quantity": "the barrier to sliding out of the lower hollow, in meV per cell"}, {"quantity": "the binding energy, in meV/Å²"}, {"quantity": "the spacing in the lower hollow, in Å", "methods_and_checks": ["Plane-wave PAW DFT in VASP, for free-standing layers with static nuclei, each in its method's own structure. Any values in HSE06 or the RPA are instead single points on the r²SCAN+rVV10 structures. Each layer's type of structure is assumed, and it may never have been made in that form. r²SCAN+rVV10's steps are 10% off measured ones in bilayers and 20% in thicker stacks, for BN and dichalcogenides. It puts MoS₂'s above those of WS₂, MoSe₂ and WSe₂, where the one study of all four puts it lowest. Barriers, binding energies and gaps weren't checked against measurements, and the one wall's width that was is 51% too large. "], "members": [{"member": "MoSSe (Se–Mo–S from the bottom)", "r²SCAN+rVV10": 3.116, "LDA": 2.926}, {"member": "MoSSe (S–Mo–Se from the bottom)", "r²SCAN+rVV10": 3.2, "LDA": 3.002}, {"member": "MoSe₂", "r²SCAN+rVV10": 3.192, "LDA": 2.996}, {"member": "WSSe (Se–W–S from the bottom)", "r²SCAN+rVV10": 3.121, "LDA": 2.938}, {"member": "WSSe (S–W–Se from the bottom)", "r²SCAN+rVV10": 3.202, "LDA": 3.004}, {"member": "WSe₂", "r²SCAN+rVV10": 3.19, "LDA": 2.997}], "agreement": {"margin": 0.005, "all methods": {"on_each_member's_sign": {"agree": 6, "disagree": 0}, "on_each_pair's_order": {"agree": 11, "disagree": 0, "too_close_to_tell": 4}}, "LDA against r²SCAN+rVV10": {"on_each_member's_sign": {"agree": 6, "disagree": 0}, "on_each_pair's_order": {"agree": 11, "disagree": 0, "too_close_to_tell": 4}, "mean_difference": -0.193, "mean_absolute_difference_as_percent_of_the_mean_size": 6.1, "mean_absolute_difference_in_changes_between_members_as_percent_of_their_mean_size": 15.2}}}, {"quantity": "the gap in the hollow that is lower in r²SCAN+rVV10, in eV", "methods_and_checks": ["Plane-wave PAW DFT in VASP, for free-standing layers with static nuclei, each in its method's own structure. Any values in HSE06 or the RPA are instead single points on the r²SCAN+rVV10 structures. Each layer's type of structure is assumed, and it may never have been made in that form. r²SCAN+rVV10's steps are 10% off measured ones in bilayers and 20% in thicker stacks, for BN and dichalcogenides. It puts MoS₂'s above those of WS₂, MoSe₂ and WSe₂, where the one study of all four puts it lowest. Barriers, binding energies and gaps weren't checked against measurements, and the one wall's width that was is 51% too large. "], "members": [{"member": "MoSSe (Se–Mo–S from the bottom)", "r²SCAN+rVV10": 1.015, "LDA": 0.897, "HSE06": 1.399}, {"member": "MoSSe (S–Mo–Se from the bottom)", "r²SCAN+rVV10": 1.202, "LDA": 1.063, "HSE06": 1.58}, {"member": "MoSe₂", "r²SCAN+rVV10": 1.122, "LDA": 1.06, "HSE06": 1.49}, {"member": "WSSe (Se–W–S from the bottom)", "r²SCAN+rVV10": 1.314, "LDA": 1.02, "HSE06": 1.709}, {"member": "WSSe (S–W–Se from the bottom)", "r²SCAN+rVV10": 1.071, "LDA": 1.028, "HSE06": 1.423}, {"member": "WSe₂", "r²SCAN+rVV10": 1.018, "LDA": 1.057, "HSE06": 1.3}], "agreement": {"margin": 0.02, "all methods": {"on_each_member's_sign": {"agree": 6, "disagree": 0}, "on_each_pair's_order": {"agree": 5, "disagree": 7, "too_close_to_tell": 3}}, "LDA against r²SCAN+rVV10": {"on_each_member's_sign": {"agree": 6, "disagree": 0}, "on_each_pair's_order": {"agree": 6, "disagree": 4, "too_close_to_tell": 5}, "mean_difference": -0.103, "mean_absolute_difference_as_percent_of_the_mean_size": 10.3, "mean_absolute_difference_in_changes_between_members_as_percent_of_their_mean_size": 95.8}, "HSE06 against r²SCAN+rVV10": {"on_each_member's_sign": {"agree": 6, "disagree": 0}, "on_each_pair's_order": {"agree": 14, "disagree": 0, "too_close_to_tell": 1}, "mean_difference": 0.36, "mean_absolute_difference_as_percent_of_the_mean_size": 32.0, "mean_absolute_difference_in_changes_between_members_as_percent_of_their_mean_size": 32.0}}}]}